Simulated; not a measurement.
{"property": "hyperfine couplings of a paramagnetic defect, as ESR and ENDOR would see them", "host": "wurtzite AlN", "formula": "AlN", "defect": "Sc on a site of Al next to an interstitial N", "symbol": "Sc_Al–N_i", "charge": 2, "spin_S": "1/2", "method": "Every coupling is calculated by DFT, and not measured, in the plane-wave PAW program VASP 6.6.1 (a patched build), with the tensors as in Szász, Hornos, Marsman and Gali (Phys. Rev. B 88, 075202). Each is under its method's name: the screened hybrid HSE06; DD-PBE0, an unscreened hybrid with a share of 1/ε∞ = 0.236 of exact exchange (with ε∞ from r²SCAN in our DFT code); the meta-GGA r²SCAN; or the GGA PBEsol. With less exact exchange a trapped carrier tends to spread further. The cell has 160 sites, on r²SCAN's lattice from our DFT code, with the Γ point alone, a cutoff of 400 eV and the PAW files Al_GW, N and Sc_sv. The starting structure and the spin came from an earlier search over sites, shapes and spins, in r²SCAN and HSE06 in our DFT code. HSE06 relaxed it at that spin, aiming at forces under 0.05 eV/Å. Each method was then made self-consistent at that one structure and spin, from HSE06's orbitals. To show the one k-point's error, which is probably smaller in the hybrids, PBEsol was also run on a 2×2×2 Monkhorst–Pack mesh. The contact term includes VASP's perturbative term for the core's polarisation at N and Sc, which VASP finds with a GGA's potential in every method. It leaves out the frozen core's polarisation at Al. The calculation is scalar-relativistic, with no spin–orbit coupling, and so has no g shift and no orbital term. It has no vibrations either. Nuclear spins, moments and abundances are from EasySpin's table, after Stone (IAEA INDC(NDS)-0658 and 0650).", "lab_check": "For nuclei other than transition-metal guests' own, the method passed its check against 73 measured couplings of 45 centres: HSE06's median error in a coupling's size was 7%, with 65 within 30%. DD-PBE0's was 7%, r²SCAN's 10% and PBEsol's 19%. HSE06's median error in 16 measured quadrupole couplings' sizes was 8%, and 58 of 71 centres had the point group of their source's model. Signs weren't checked, and many of the measured values were read from abstracts or from others' tables. Another 8 measured centres have no finished calculation.", "known_error": "In tests in HSE06 on a few centres, the largest coupling of the atom with the most spin changed by up to 7% in a cell twice as large (5 centres, in SiC, AlN, Si₃N₄ and HfO₂), by up to 3% with a higher cutoff and finer grids (9 centres), and by under 1% when relaxed further (10). In the first two of those tests, weaker couplings changed by up to 11% and 6%. All of those were at the Γ point. For five more centres in smaller cells of InGaZnO₄, In₂O₃ and ZnO, three of them at a mean-value point, the higher cutoff and finer grids changed none by over 4%. In narrower gaps the spin reaches further, and the errors are larger: for Se⁺ in Si, in PBEsol, 512 sites on a mesh changed the nearest Si's coupling by about 20%, and a weaker one by over a factor of two. Each PAW file was tested on a few small radicals or free ions, against all-electron X2C in PySCF in the same functional, with the coupling's operator by our own code. Each isotope below has VASP's error in a for the worst test with s-like spin, and for the worst with pure p or d spin, whose a comes from polarisation alone, where there was such a test. Those errors are percentages of the all-electron HSE06 value, and a positive one lies on the side away from zero. With p or d spin, much of r²SCAN's and PBEsol's difference from HSE06 in a is this error in the core's treatment, so b and the atoms' spins compare the functionals more fairly. The field gradients weren't tested in that way. Quadrupole couplings of B, Zn, Ga, Ge and In may be somewhat off. Searching 61 defects again, with three times the random moves, found a lower state at 7 of their 183 stable charges (4%).", "definitions": "Couplings are for H = S·A·I, with the state's whole spin S, and include the sign of the isotope's magnetic moment. The isotropic part a is the contact term. The axial part b is half of the dipolar principal value of largest size, so an axial tensor has a + 2b along its axis and a − b across it. At g = 2, 28.0 MHz splits a line by 1 mT. Vzz is the electric field gradient's principal value of largest size, and η is |Vxx − Vyy|/|Vzz|. In the methods other than HSE06, b and Vzz are from the principal values whose axes lie nearest to HSE06's. An atom's spin is the net spin, in electrons, of all the space that is nearer to it than to any other atom, so a vacancy's is shared among its neighbours. The parts by angular momentum are those within its PAW sphere, which misses much of a diffuse orbital and can take in some of a neighbour's. Places are in Å from the defect's middle. They and the axes are in the Cartesian frame of the primitive cell below. A small v is a vacancy.", "notes": ["The quadrupole coupling of Al may be somewhat too small, through its PAW file."], "structure_in_HSE06": {"in_words": "One Sc lies 0.57 Å from a 4-fold site of Al, with 6 N at 2.00 to 2.34 Å. One N lies 0.63 Å from a 4-fold site of N, with 1 N at 1.18 Å, 1 Al at 1.93 Å and 1 Sc at 2.33 Å. Those two atoms are 2.33 Å apart. Of the host's other atoms, these have drawn apart: N–Al from 1.89 to 2.88 Å.", "atoms_as_element_x_y_z_spin": ["N 0.28 -0.52 0.75 0.40", "Sc 0.00 0.00 -1.51 0.02", "N -0.29 0.52 0.76 0.40", "Al 0.03 -2.20 1.66 0.03", "N 1.73 1.01 -1.61 0.00", "N -1.74 1.01 -1.59 0.02", "N -0.01 -2.02 -1.59 0.02", "N -0.01 0.00 -3.84 0.00", "Al 1.87 1.09 1.66 0.00"]}, "spin_on_all_atoms_by_element": {"HSE06": {"Al": 0.07, "N": 0.91, "Sc": 0.02}, "DD-PBE0": {"Al": 0.07, "N": 0.91, "Sc": 0.02}, "r²SCAN": {"Al": 0.07, "N": 0.91, "Sc": 0.02}, "PBEsol": {"Al": 0.08, "N": 0.89, "Sc": 0.03}, "PBEsol on the mesh": {"Al": 0.08, "N": 0.88, "Sc": 0.03}}, "isotopes": {"¹⁴N": {"I": "1", "γ/2π_MHz/T": 3.078, "Q_barn": 0.02044, "natural_abundance_percent": 99.632, "tests_on_radicals": {"with s-like spin": {"all_electron_a_in_HSE06_MHz": 127, "VASP's_error_percent": {"HSE06": 2, "r²SCAN": 13, "PBEsol": 5}}, "with pure p spin": {"all_electron_a_in_HSE06_MHz": 26.2, "VASP's_error_percent": {"HSE06": 6, "r²SCAN": 67, "PBEsol": 22}}, "VASP's_error_in_b_in_HSE06_percent": 3}}, "⁴⁵Sc": {"I": "7/2", "γ/2π_MHz/T": 10.359, "Q_barn": -0.22, "natural_abundance_percent": 100.0, "tests_on_radicals": {"with pure d spin": {"all_electron_a_in_HSE06_MHz": -230, "VASP's_error_percent": {"HSE06": 3, "r²SCAN": -24, "PBEsol": 4}}, "with s-like spin": {"all_electron_a_in_HSE06_MHz": 1569, "VASP's_error_percent": {"HSE06": -4, "r²SCAN": 1, "PBEsol": -4}}, "VASP's_error_in_b_in_HSE06_percent": 13}}, "²⁷Al": {"I": "5/2", "γ/2π_MHz/T": 11.103, "Q_barn": 0.1466, "natural_abundance_percent": 100.0, "tests_on_radicals": {"with s-like spin": {"all_electron_a_in_HSE06_MHz": 640, "VASP's_error_percent": {"HSE06": -1, "r²SCAN": -5, "PBEsol": 0}}, "with pure p spin": {"all_electron_a_in_HSE06_MHz": -118, "VASP's_error_percent": {"HSE06": 4, "r²SCAN": 11, "PBEsol": -4}}, "VASP's_error_in_b_in_HSE06_percent": 0}}}, "about_the_shells": "No symmetry was imposed on the runs. The approximate point group has those of the crystal's operations that keep the nearby atoms within 0.07 Å (0.2 Å in a flexible network, if its bonds match), and the main spins and their couplings within 15%, in HSE06 or on a mesh if one was run. Spins and tensors are averaged over it, since the supercell and its k-point often have less symmetry than the defect. Where they split like nuclei by more than that, the group found is too low. A shell is the nuclei of one element that lie about as far from the defect's middle and whose principal values match within about 5% of the largest, by symmetry or by chance. Its values are their mean, and its place, neighbours and axis are those of one of them. Only the defect's own atoms, those with the most spin and the most strongly coupled are given, and none that lies nearly as close to the defect's image in the next cell. The values are for one frozen structure, whose spin can be gathered on fewer atoms than ESR finds. A real centre that hops or tunnels between like distortions shows their average, and one on another of the host's sites may differ.", "approximate_point_group": "Cs", "shells": [{"nucleus": "¹⁴N", "count": 2, "role": "the defect's own and the one with the most spin in HSE06", "place_Å": "-0.29 0.52 0.76", "neighbours": "1 N at 1.18 Å, 1 Al at 1.93 Å and 1 Sc at 2.34 Å", "spin_on_each_atom": {"HSE06": 0.399, "DD-PBE0": 0.398, "r²SCAN": 0.391, "PBEsol": 0.368, "PBEsol on the mesh": 0.367}, "spin_in_its_sphere_in_HSE06": {"s": 0.009, "p": 0.263}, "isotropic_a_MHz": {"HSE06": 15.4, "DD-PBE0": 14.8, "r²SCAN": 22.7, "PBEsol": 9.62, "PBEsol on the mesh": 9.58}, "core's_part_of_a_in_HSE06_MHz": -22.3, "axial_b_MHz": {"HSE06": 23.2, "DD-PBE0": 23.1, "r²SCAN": 22.6, "PBEsol": 19.9, "PBEsol on the mesh": 19.9}, "principal_values_in_HSE06_MHz": [61.8, -7.91, -7.76], "axis_of_b_in_HSE06": "-0.52 -0.33 0.79", "quadrupole_coupling_eQVzz/h_MHz": {"HSE06": 5.0, "DD-PBE0": 4.98, "r²SCAN": 4.63, "PBEsol": 4.26, "PBEsol on the mesh": 4.25}, "η_in_HSE06": 0.15}, {"nucleus": "⁴⁵Sc", "count": 1, "role": "the defect's own", "place_Å": "0.00 0.00 -1.51", "from_the_nearest_atom_with_the_most_spin_Å": 2.33, "neighbours": "6 N at 2.00 to 2.34 Å", "spin_on_each_atom": {"HSE06": 0.019, "DD-PBE0": 0.019, "r²SCAN": 0.022, "PBEsol": 0.033, "PBEsol on the mesh": 0.034}, "spin_in_its_sphere_in_HSE06": {"s": -0.001, "p": -0.001, "d": 0.015}, "isotropic_a_MHz": {"HSE06": -14.4, "DD-PBE0": -14.3, "r²SCAN": -14.7, "PBEsol": -11.2, "PBEsol on the mesh": -11.4}, "core's_part_of_a_in_HSE06_MHz": -1.64, "axial_b_MHz": {"HSE06": 1.25, "DD-PBE0": 1.25, "r²SCAN": 1.21, "PBEsol": 1.33, "PBEsol on the mesh": 1.28}, "principal_values_in_HSE06_MHz": [-16.6, -14.8, -11.9], "axis_of_b_in_HSE06": "-0.50 0.87 0.00", "quadrupole_coupling_eQVzz/h_MHz": {"HSE06": -46.2, "DD-PBE0": -46.5, "r²SCAN": -44.8, "PBEsol": -45.4, "PBEsol on the mesh": -45.5}, "η_in_HSE06": 0.04}, {"nucleus": "²⁷Al", "count": 2, "place_Å": "-1.88 1.13 1.66", "from_the_nearest_atom_with_the_most_spin_Å": 1.93, "neighbours": "4 N at 1.83 to 1.93 Å", "spin_on_each_atom": {"HSE06": 0.029, "DD-PBE0": 0.029, "r²SCAN": 0.029, "PBEsol": 0.03, "PBEsol on the mesh": 0.029}, "spin_in_its_sphere_in_HSE06": {"s": 0.003, "p": 0.015, "d": 0.007}, "isotropic_a_MHz": {"HSE06": 26.2, "DD-PBE0": 26.6, "r²SCAN": 30.1, "PBEsol": 31.5, "PBEsol on the mesh": 31.4}, "axial_b_MHz": {"HSE06": 7.81, "DD-PBE0": 7.82, "r²SCAN": 7.6, "PBEsol": 7.58, "PBEsol on the mesh": 7.53}, "principal_values_in_HSE06_MHz": [41.9, 18.5, 18.3], "axis_of_b_in_HSE06": "0.83 -0.40 -0.38", "quadrupole_coupling_eQVzz/h_MHz": {"HSE06": 19.3, "DD-PBE0": 19.2, "r²SCAN": 18.0, "PBEsol": 17.6, "PBEsol on the mesh": 17.5}, "η_in_HSE06": 0.2}, {"nucleus": "¹⁴N", "count": 2, "place_Å": "-1.58 0.91 3.46", "from_the_nearest_atom_with_the_most_spin_Å": 3.02, "neighbours": "4 Al at 1.84 to 1.91 Å", "spin_on_each_atom": {"HSE06": 0.016, "DD-PBE0": 0.016, "r²SCAN": 0.017, "PBEsol": 0.019, "PBEsol on the mesh": 0.019}, "spin_in_its_sphere_in_HSE06": {"s": 0.001, "p": 0.011}, "isotropic_a_MHz": {"HSE06": 2.2, "DD-PBE0": 2.19, "r²SCAN": 2.72, "PBEsol": 2.05, "PBEsol on the mesh": 2.12}, "core's_part_of_a_in_HSE06_MHz": -0.82, "axial_b_MHz": {"HSE06": 0.97, "DD-PBE0": 0.97, "r²SCAN": 1.06, "PBEsol": 1.07, "PBEsol on the mesh": 1.07}, "principal_values_in_HSE06_MHz": [4.13, 1.24, 1.22], "axis_of_b_in_HSE06": "-0.46 0.20 0.86", "quadrupole_coupling_eQVzz/h_MHz": {"HSE06": -0.2, "DD-PBE0": -0.2, "r²SCAN": -0.2, "PBEsol": -0.2, "PBEsol on the mesh": -0.18}, "η_in_HSE06": 0.92}, {"nucleus": "¹⁴N", "count": 2, "place_Å": "-1.74 1.01 -1.59", "from_the_nearest_atom_with_the_most_spin_Å": 2.8, "neighbours": "3 Al at 1.86 to 1.91 Å and 1 Sc at 2.02 Å", "spin_on_each_atom": {"HSE06": 0.017, "DD-PBE0": 0.017, "r²SCAN": 0.018, "PBEsol": 0.021, "PBEsol on the mesh": 0.022}, "spin_in_its_sphere_in_HSE06": {"s": 0.001, "p": 0.013}, "isotropic_a_MHz": {"HSE06": 1.61, "DD-PBE0": 1.59, "r²SCAN": 2.05, "PBEsol": 1.33, "PBEsol on the mesh": 1.47}, "core's_part_of_a_in_HSE06_MHz": -0.9, "axial_b_MHz": {"HSE06": 1.1, "DD-PBE0": 1.11, "r²SCAN": 1.15, "PBEsol": 1.24, "PBEsol on the mesh": 1.3}, "principal_values_in_HSE06_MHz": [3.8, 0.53, 0.5], "axis_of_b_in_HSE06": "0.43 0.08 0.90", "quadrupole_coupling_eQVzz/h_MHz": {"HSE06": -1.08, "DD-PBE0": -1.08, "r²SCAN": -1.01, "PBEsol": -0.99, "PBEsol on the mesh": -1.0}, "η_in_HSE06": 0.61}, {"nucleus": "¹⁴N", "count": 2, "place_Å": "-3.15 0.01 0.96", "from_the_nearest_atom_with_the_most_spin_Å": 2.91, "neighbours": "4 Al at 1.83 to 1.91 Å", "spin_on_each_atom": {"HSE06": 0.01, "DD-PBE0": 0.01, "r²SCAN": 0.011, "PBEsol": 0.013, "PBEsol on the mesh": 0.012}, "spin_in_its_sphere_in_HSE06": {"s": 0.001, "p": 0.007}, "isotropic_a_MHz": {"HSE06": 2.11, "DD-PBE0": 2.11, "r²SCAN": 2.52, "PBEsol": 2.27, "PBEsol on the mesh": 2.16}, "core's_part_of_a_in_HSE06_MHz": -0.49, "axial_b_MHz": {"HSE06": 0.66, "DD-PBE0": 0.67, "r²SCAN": 0.72, "PBEsol": 0.75, "PBEsol on the mesh": 0.76}, "principal_values_in_HSE06_MHz": [3.44, 1.46, 1.44], "axis_of_b_in_HSE06": "0.98 0.13 -0.12", "quadrupole_coupling_eQVzz/h_MHz": {"HSE06": 0.29, "DD-PBE0": 0.29, "r²SCAN": 0.29, "PBEsol": 0.26, "PBEsol on the mesh": 0.25}, "η_in_HSE06": 0.76}, {"nucleus": "²⁷Al", "count": 2, "place_Å": "-1.67 0.96 -3.49", "from_the_nearest_atom_with_the_most_spin_Å": 4.49, "neighbours": "4 N at 1.85 to 1.95 Å", "spin_on_each_atom": {"HSE06": 0.002, "DD-PBE0": 0.002, "r²SCAN": 0.002, "PBEsol": 0.002, "PBEsol on the mesh": 0.003}, "spin_in_its_sphere_in_HSE06": {"p": 0.001, "d": 0.001}, "isotropic_a_MHz": {"HSE06": 2.42, "DD-PBE0": 2.51, "r²SCAN": 2.87, "PBEsol": 3.67, "PBEsol on the mesh": 4.26}, "axial_b_MHz": {"HSE06": 0.51, "DD-PBE0": 0.52, "r²SCAN": 0.54, "PBEsol": 0.64, "PBEsol on the mesh": 0.66}, "principal_values_in_HSE06_MHz": [3.44, 1.97, 1.84], "axis_of_b_in_HSE06": "0.07 -0.05 1.00", "quadrupole_coupling_eQVzz/h_MHz": {"HSE06": -6.91, "DD-PBE0": -6.91, "r²SCAN": -6.71, "PBEsol": -6.69, "PBEsol on the mesh": -6.61}, "η_in_HSE06": 0.85}, {"nucleus": "²⁷Al", "count": 2, "place_Å": "1.57 2.74 -0.96", "from_the_nearest_atom_with_the_most_spin_Å": 3.37, "neighbours": "4 N at 1.86 to 1.92 Å", "spin_on_each_atom": {"HSE06": 0.001, "DD-PBE0": 0.001, "r²SCAN": 0.001, "PBEsol": 0.002, "PBEsol on the mesh": 0.002}, "isotropic_a_MHz": {"HSE06": 2.3, "DD-PBE0": 2.35, "r²SCAN": 2.77, "PBEsol": 3.25, "PBEsol on the mesh": 2.73}, "axial_b_MHz": {"HSE06": 0.37, "DD-PBE0": 0.37, "r²SCAN": 0.36, "PBEsol": 0.38, "PBEsol on the mesh": 0.38}, "principal_values_in_HSE06_MHz": [3.05, 1.99, 1.86], "axis_of_b_in_HSE06": "0.49 0.77 -0.42", "quadrupole_coupling_eQVzz/h_MHz": {"HSE06": 4.33, "DD-PBE0": 4.33, "r²SCAN": 4.21, "PBEsol": 4.17, "PBEsol on the mesh": 4.16}, "η_in_HSE06": 0.57}], "agreement_between_methods": {"about": "Each is against HSE06. The overlap is 1 − Σ|s − s′|/Σ(|s| + |s′|) over all atoms, and is 1 where their spins are the same. The counts and the mean are over the shells above that have a principal value of 5 MHz or more in HSE06, and the mean is of the changes' sizes, in the principal value whose axis lies nearest to that of HSE06's largest. DD-PBE0 has nearly HSE06's share of exact exchange in this host, so their agreement is little test.", "DD-PBE0": {"overlap_of_the_atoms'_spins": 1.0, "shells_with_the_same_sign_of_a": "3 of 3", "same_strongest_shell": true, "mean_change_in_the_largest_principal_value_percent": 1}, "r²SCAN": {"overlap_of_the_atoms'_spins": 0.98, "shells_with_the_same_sign_of_a": "3 of 3", "same_strongest_shell": true, "mean_change_in_the_largest_principal_value_percent": 7}, "PBEsol": {"overlap_of_the_atoms'_spins": 0.94, "shells_with_the_same_sign_of_a": "3 of 3", "same_strongest_shell": true, "mean_change_in_the_largest_principal_value_percent": 15}}, "host_crystal": {"space_group": "P6_3mc", "primitive_cell_Å": ["3.1071 0.0000 0.0000", "-1.5536 2.6908 0.0000", "0.0000 0.0000 4.9789"], "supercell_matrix": [[-4, 0, 0], [1, -2, 2], [2, 5, 0]], "nearest_image_Å": 12.4}, "run_times": ["a rough start in PBEsol or PBEsol+U, an HSE06 relaxation, and the couplings in HSE06 and then in the three other methods, and in PBEsol on a mesh, in VASP (161 atoms): 4,856 s on 16 vCPUs (AMD EPYC)."]}